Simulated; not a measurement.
{"formula": "Na3Tm2InSe6", "space_group": "C2/m", "property": "point defect", "of": {"defect": "Tm vacancy"}, "method": {"name": "r²SCAN+rVV10 supercell at one k-point, searched from several starting structures in PBEsol, corrected for its size, and set against HSE06's band edges", "program": "VASP 6.6.1, with our DFT code for the band edges and the permittivity, and pydefect 0.10.1 for the correction", "known_error": "This sort of defect wasn't checked systematically, but donors' levels deeper than 0.1 eV were 0.4 eV from measured ones on average, and anion vacancies' 0.6 eV, and localised holes were up to 0.8 eV too deep; formation energies were 0.5 eV off for Schottky and Frenkel pairs, nearly all in halides, and a like calculation of neutral oxygen vacancies was 0.8 eV off."}, "notes": ["Charges from +3 to −3 were calculated, in a supercell of 48 atoms whose images lie 10.8 Å apart. There, at one mean-value k-point, away from Γ, VASP relaxed 51 defect structures with PBEsol, and then, with r²SCAN+rVV10, the best at each charge that the defect held. A relaxation stops, often at its first step in the second functional, once it is predicted to gain under 4 meV more in the first or 8 meV in the second, and that gain is counted. One that runs out of steps may have up to 50 meV left. The size correction (after Kumagai and Oba) uses a static permittivity of 9.2 to 16.6 by axis.", "At a charge of −1 or above, the vacancy's holes can bond the anions around it in many ways. So further starting structures brought those anions together, or moved one towards the empty site. The most promising new structures, if any, were also relaxed in r²SCAN+rVV10, and count where it finds them clearly lower. A still lower one isn't ruled out.", "The remaining notes are on the crystal's structure and ground state.", "Tm is calculated as trivalent, with its 4f electrons held in the core, so their moment and levels are left out. Its PAW file is pslibrary's, regenerated with an added f projector that was set by agreement with VASP.", "Tm's empty 4f level may really lie below the conduction band, and narrow the gap.", "The gap in r²SCAN+rVV10 is typically 20 to 30% too narrow, by our tests."], "caution": "Some of these results are doubtful; see the notes after them.", "structure": {"cell": {"a": 6.973, "b": 12.076, "c": 7.272, "beta": 108.61}, "sites": [["Na", "2a", 0, 0, 0], ["Na", "4g", 0, 0.3342, 0], ["Tm", "4h", 0, 0.1667, 0.5], ["In", "2d", 0, 0.5, 0.5], ["Se", "4i", 0.247, 0, 0.7281], ["Se", "8j", 0.2409, 0.3353, 0.7289]], "relaxed_in": "r²SCAN+rVV10", "starting_structure": "a calculated one from the Alexandria database"}, "values": {"host_band_gap_eV": 2.21, "stable_charges": [3, 2, 1, -2, -3], "further_charges_may_be_stable": true, "transition_levels": [{"charges": "+3/+2", "above_valence_band_eV": 0.3, "below_conduction_band_eV": 1.9}, {"charges": "+2/+1", "above_valence_band_eV": 0.36, "below_conduction_band_eV": 1.85}, {"charges": "+1/-2", "above_valence_band_eV": 0.99, "below_conduction_band_eV": 1.21}, {"charges": "-2/-3", "above_valence_band_eV": 1.22, "below_conduction_band_eV": 0.99, "kind": "hole localised at the defect"}], "formation_energy_with_fermi_level_at_valence_band_top_eV": {"+3": 0.44, "+2": 0.74, "+1": 1.1, "-1": 3.31, "-2": 4.08, "-3": 5.3}, "formation_energy_with_fermi_level_in_mid_gap_eV": 1.87, "growth_for_these_energies": {"favours_the_defect": "most", "chemical_potentials_from_elements_at_0_K_eV": {"Tm": -5.93}, "in_equilibrium_with": ["the phases into which the crystal would decompose, in its place", "solid NaTmSe₂ (structure by analogy)", "solid NaSe₃ (structure by analogy)", "solid Na₂Se₃ (structure by analogy)"]}, "opposite_growth": {"chemical_potentials_from_elements_at_0_K_eV": {"Tm": -3.92}, "in_equilibrium_with": ["the phases into which the crystal would decompose, in its place", "solid NaInSe₂ from the Materials Project", "solid NaTmSe₂ (structure by analogy)", "solid InSe from the Materials Project", "solid Na₂In₂Se₃ (structure by analogy)"], "adds_to_formation_energy_eV": 2.0}, "unpaired_electrons_outside_4f_shells": {"+3": 0, "+2": 1, "+1": 0, "-2": 1, "-3": 0}, "capture_of_a_carrier": {"charge_before": -2, "captures": "electron", "zero_phonon_line_eV": 0.99, "relaxation_energy_eV": 0.4, "mean_phonon_energy_meV": 18, "huang_rhys_factor": 21.4, "classical_barrier_to_nonradiative_capture_eV": 0.22, "emission_peak_if_radiative_eV": 0.59, "emission_width_at_300_K_eV": 0.34}}, "ground_state": {"method": "r²SCAN+rVV10", "program": "our DFT code", "energy_above_hull_meV_per_atom": 19, "magnetic_order_without_4f_moments": "none"}, "notes_on_the_results": {"notes": ["Aligned by the mean electrostatic potential, HSE06's valence-band top lies 0.27 eV below r²SCAN+rVV10's, and its conduction-band bottom 0.18 eV above r²SCAN+rVV10's, whose gap is 1.76 eV with the supercell's settings. The 4f electrons of Tm are held in the core, so any band edge, level or trapping that they would bring is left out. Unless it is said below, a deep level stays put while those edges move, so its depth changes by that edge's shift.", "The level (+1/−2) is where those two charges cross, but the charge 0 may be stable between them, since its hole might trap itself in so polar a crystal, and no distortion that would trap it was calculated. The charge of +1 may not be stable at all, since the state at a charge of 0 may lie lower. At the level (−2/−3) the hole is localised on a single Se (one with 1 In, 3 Na and 1 Tm neighbours). Its energy is taken from the orbital that it empties, in the distorted cell with that orbital filled, since r²SCAN would spread it out, and moves with the valence-band top from r²SCAN to HSE06.", "At a charge of −3, its 6 nearest Se (at first 2.82 Å away) move about 0.15 Å outwards. At a charge of +1, one Se atom nearby moves 2.4 Å, into the empty site, and then has 4 Se at 2.62 to 2.78 Å. At a charge of +2, with one unpaired electron and 88% of the atoms' spin on two Se, one Se atom nearby moves 2.7 Å, into the empty site, and then has 5 Se at 2.61 to 2.98 Å. At a charge of +3, one Se atom nearby moves 3.1 Å, into the empty site, and then has 5 Se at 2.38 to 2.74 Å. At a charge of −2 the defect has the localised hole. 50% of its orbital is on one Se, with 26% in all on two more Se nearby. The first Se's bond to In, of 2.67 Å, lengthens by 0.10 Å, its bond to Tm, of 2.74 Å, lengthens by 0.08 Å, and its 3 bonds to Na, of 2.85 to 2.96 Å, lengthen by between 0.06 and 0.12 Å.", "At a charge of −1 it or the atoms near it can rearrange, but the best such structure that was found misses being stable by 0.22 eV where it comes nearest: its 6 nearest Se (at first 2.82 Å away) move by up to 0.3 Å outwards and 0.7 Å inwards, and two Se have formed a bond of 2.39 Å.", "The competing phases have Tm only as trivalent, so a real phase with another valence could raise the defect's least cost. These energies put the crystal 19 meV per atom above its competing phases of other formulas, which is within the functional's error, so it is taken as level with them, which narrows the chemical potentials' range or fixes them.", "At a charge of −2 the defect can capture an electron from the conduction-band bottom, which frees 0.99 eV. The atoms then move, by 3.0 amu^½ Å in mass-weighted distance, and give 0.40 eV to phonons, so the emission peaks at 0.59 eV. Of that relaxation, 0.18 eV is the correction for the cell's size, mostly for the ions' polarisation beyond it. The motion and its forces are only those within the cell. By the forces that set off that motion, the phonons' mean energy is 18 meV, and so the Huang–Rhys factor is 21. That makes the band 0.20 eV wide at half its height in the cold, and 0.34 eV at 300 K. The two states' parabolas cross 0.22 eV up, which is the classical barrier to capture without light. Any error in HSE06's gap passes into these energies. Stiff modes rule the phonons' mean energy, so the Huang–Rhys factor is a lower bound. In our tests in GaN, this method's emission peaks were 0.15 to 0.9 eV too low.", "These further numbers aren't settled. A state at a charge of 0 isn't counted, since this method can't put a further, loosely held hole on the same footing as the trapped first one. If it is counted, then by r²SCAN+rVV10's own states, at +3, +2, +1, 0, −1, −2 and −3, without the trapped one, the metastable (0/−1) lies 0.28 eV above the valence-band top, and (+1/−3) lies 1.05 eV above the valence-band top. A carrier in a wide orbital is counted from its band edge there, and moves with it from r²SCAN to HSE06. The energy of so spread a hole depends on the cell. At its one k-point, the perfect crystal's highest filled level lies 0.19 eV below the valence-band top.", "With the Fermi level at the conduction-band bottom, Na on Tm's site and a distant vacancy of Na together cost 1.0 eV less, so there this vacancy may turn into such a pair.", "With the Fermi level less than 0.44 eV below the conduction-band bottom its energy is below zero, so it would form until it had pushed the Fermi level back.", "The size correction reaches 1.7 eV, so the energy at a charge of −3 is less sure. The charge +2 is stable by only 0.03 eV, which is within this method's error, so it may not be stable at all. At a charge of +1, +2 and +3 it has in effect become Se on Tm's site beside a vacancy of Se. No barrier to that change was calculated, so a plain vacancy may persist, with other levels. Only the nearest neighbours are listed, so longer bonds may be left out."]}, "run_times": {"this_property": ["Our DFT code, r²SCAN single point, 2 runs (12 atoms): 21 s (32 k-points) and 47 s (135 k-points) on 4 vCPUs (Intel Xeon).", "Our DFT code, r²SCAN single point with band energies (12 atoms, 32 k-points, bands at 84 k-points): 12 s on 16 vCPUs (AMD EPYC).", "Our DFT code, r²SCAN single point with band energies, 3 runs (12 atoms): from 13 s (32 k-points, bands at 11 k-points) to 25 s (84 k-points, bands at 4 k-points) on 4 vCPUs (Intel Xeon), summing to 57 s.", "Our DFT code, HSE06 single point with band energies (12 atoms, 36 k-points, bands at 2 k-points): 97 s on 16 vCPUs (AMD EPYC).", "Our DFT code, r²SCAN DFPT Γ-point phonons, permittivity and Born charges with their ground state (12 atoms, 60 k-points, 320-point k-mesh for the field's response in a reduced basis): 15 min on 16 vCPUs (Intel Xeon).", "pydefect, finite-size charge corrections, 64 runs: 2 to 3 s each on 4 vCPUs, summing to 2.4 min.", "Its runs, timed or not, include those on the perfect crystal, and any on an element, but not those behind its hull of competing phases."]}}